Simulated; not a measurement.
{"formula": "Cs2RbAs", "space_group": "P6_3/mmc", "property": "lattice thermal conductivity", "of": {"temperature_K": 300}, "method": {"name": "the phonons' Boltzmann equation by relaxation times, with three-phonon and isotope scattering, and wave-like tunnelling between branches, on forces from r²SCAN+rVV10", "program": "The DFT code and phono3py 4.13, with our own scripts for the force constants", "known_error": "In our tests near 300 K, some in PBEsol, crystals that were too anharmonic for this method or had imaginary modes came out at 0.3 to 4 times the measured value."}, "notes": ["The crystal is taken as perfectly ordered, and any mixing of its elements on one kind of site, as in a solid solution, would usually lower the conductivity, and greatly if their masses differ widely."], "caution": "Some of these results are doubtful; see the notes after them.", "values": {"conductivity_W_per_m_K": null}, "structure": {"cell": {"a": 6.056, "c": 11.28}, "sites": [["Cs", "4f", "1/3", "2/3", 0.5828], ["Rb", "2b", 0, 0, 0.25], ["As", "2c", "1/3", "2/3", 0.25]], "relaxed_in": "r²SCAN+rVV10", "starting_structure": "a calculated one, made by putting other elements into a structure from the Materials Project or the Crystallography Open Database and relaxing it with the learned potential PET-OMat"}, "ground_state": {"method": "r²SCAN+rVV10", "program": "dft", "energy_above_hull_meV_per_atom": 0, "magnetic_order": "none"}, "notes_on_the_results": {"notes": ["The conductivity isn't settled, since the fitted force constants give imaginary phonons, among them one of 5i cm⁻¹ at K (in the Brillouin zone of P6_3/mmc), with 61% of its kinetic energy on Cs and 39% on Rb, which may be the fit's error or a real instability.", "With the imaginary modes simply left out, phono3py gives 0.43 W/(m K) at 300 K, as a mean over directions, with principal values from 0.40 to 0.49. That is by relaxation times and tunnelling, and without four-phonon scattering. It may be far off, and counts as no value. In our test in DFT, five real crystals with modes of up to 110i cm⁻¹ came out at 0.3 to 1.9 times their measured conductivities.", "A separate calculation of its harmonic spectrum, by frozen waves, found no imaginary mode at its own wavevectors.", "The remaining notes are on the crystal's structure and ground state.", "In r²SCAN+rVV10, a gap as narrow as this crystal's is often half the real one, or less."]}, "run_times": {"this_property": ["Drawing of randomly displaced supercells: 1 s on 4 vCPUs (Intel Xeon).", "r²SCAN+rVV10 single point, 82 runs: from 10 s (40 atoms, 8 k-points) to 2.5 min (40 atoms, 36 k-points) on 16 vCPUs, summing to 50 min.", "phono3py, harmonic phonons, after a fit of force constants to given forces (8 atoms, 1,183 q-points): 10 s on 16 vCPUs (AMD EPYC).", "phono3py, phonon Boltzmann transport by relaxation times with three-phonon scattering, after a fit of force constants to given forces (8 atoms, 1,183 q-points): 63 s on 16 vCPUs (AMD EPYC).", "Together these used 14 vCPU-hours."]}}